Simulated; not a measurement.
{"formula": "Ca2NiTiO6", "space_group": "R-3", "property": "spin–orbit splittings at the band edges", "method": {"name": "r²SCAN with spin–orbit coupling", "program": "dft", "known_error": "In our tests on 11 semiconductors with no atom heavier than tellurium, r²SCAN's split-off energies were typically 5% under the measured ones (in Carrier and Wei, arXiv:cond-mat/0403409), while its gaps are usually too narrow, and its spin splittings have had only one test against measurement (Sakano et al., arXiv:1205.3005)."}, "notes": ["The bands, and so the gap, were made self-consistent with spin–orbit coupling, with no atom moved.", "The crystal has an inversion, which with time reversal keeps every level twofold, so no band's spins are split.", "Coordinates of k are in the reciprocal axes of the conventional cell.", "The remaining notes are on the crystal's structure and ground state.", "In a compound of low-spin Fe, Co or Ni without moments, the gap in r²SCAN+U can be too wide as well as too narrow."], "structure": {"cell": {"a": 5.331, "c": 12.808}, "sites": [["Ca", "6c", 0, 0, 0.2479], ["Ni", "3a", 0, 0, 0], ["Ti", "3b", 0, 0, 0.5], ["O", "18f", 0.008, 0.442, 0.7489]], "relaxed_in": "r²SCAN+U (U = 2.4 eV on Ni and 1.4 eV on Ti)", "starting_structure": "a calculated one from the Alexandria database"}, "values": {"r²SCAN_gap_without_the_coupling_eV": 1.08, "r²SCAN_gap_with_the_coupling_eV": 1.08, "valence_top_at": "zone-boundary point k = (0, 0.5, 1)", "conduction_bottom_at": "zone-boundary point k = (0, 0.5, 1)", "valence_spin_splitting_meV": 0, "valence_spin_splitting_coefficient_α_eV_Å": 0, "conduction_spin_splitting_meV": 0, "conduction_spin_splitting_coefficient_α_eV_Å": 0}, "ground_state": {"method": "r²SCAN+U", "program": "dft", "energy_above_hull_meV_per_atom": 52, "magnetic_order": "none"}, "notes_on_the_results": {"notes": ["Without the coupling, neither edge is a threefold level that lies clear of the other bands, so no split-off energy is given."]}, "run_times": {"this_property": ["r²SCAN single point, 2 runs (10 atoms): 7 s (98 k-points) and 9 s (7×7×7 k-mesh) on 4 vCPUs (AMD EPYC).", "r²SCAN single point with band energies, 2 runs (10 atoms, 98 k-points): 8 s (bands at 25 k-points) and 13 s (bands at 91 k-points) on 4 vCPUs (AMD EPYC).", "r²SCAN+SOC single point with band energies (10 atoms, 98 k-points, with a search for the band edges over many further k-points): 10 s on 16 vCPUs (AMD EPYC).", "Together these used 5.1 vCPU-minutes."]}}